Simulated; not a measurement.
{"formula": "BaAl2O4", "space_group": "P6_3", "property": "Bader charges", "method": {"name": "r²SCAN, with Bader's analysis of the density", "program": "our DFT code", "known_error": "In our tests on over 100 crystals, our DFT code's and VASP's mean charges of an element differed by 0.01 e in the median, and by about 0.3 e at most, in perchlorates, where our DFT code's match a calculation with all the electrons."}, "notes": ["A Bader charge is not an oxidation state: in a salt it's usually smaller, and in an alloy it also counts how the atoms share the space.", "Our own script averages the atoms' charges, and gives any maximum of the density on a bond between two like atoms of a non-metal or metalloid to those atoms.", "The remaining notes are on the crystal's structure and ground state.", "The gap in r²SCAN is typically 20 to 30% too narrow, by our tests."], "values": {"mean_charges_e": {"Ba": 1.64, "Al": 2.56, "O": -1.69}, "mean_basin_volumes_Å3": {"Ba": 25.3, "Al": 3.5, "O": 17.8}}, "structure": {"cell": {"a": 10.458, "c": 8.788}, "sites": [["Ba", "2a", 0, 0, 0], ["Ba", "6c", 0.0078, 0.5008, 0.0123], ["Al", "2b", "1/3", "2/3", 0.202], ["Al", "2b", "1/3", "2/3", 0.801], ["Al", "6c", 0.1538, 0.328, 0.705], ["Al", "6c", 0.1551, 0.3311, 0.3183], ["O", "2b", "1/3", "2/3", 1.0015], ["O", "6c", -0.0031, 0.8196, 0.7342], ["O", "6c", -0.0004, 0.3135, 0.801], ["O", "6c", 0.1108, 0.3211, 0.5116], ["O", "6c", 0.1819, 0.6847, 0.744], ["O", "6c", 0.1793, 0.5009, 0.2567]], "relaxed_in": "r²SCAN", "starting_structure": "a measured one from the Crystallography Open Database"}, "ground_state": {"method": "r²SCAN", "program": "our DFT code", "energy_above_hull_meV_per_atom": 0, "magnetic_order": "none"}, "run_times": {"this_property": ["Our DFT code, r²SCAN single point with Bader charges (56 atoms, 80 k-points): 18 s on 16 vCPUs (AMD EPYC)."]}}